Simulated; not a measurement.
{"formula": "BiNi2InO6", "space_group": "R3", "property": "infrared spectrum", "method": {"name": "r²SCAN+U (U = 2.4 eV on Ni), from the harmonic vibrations at Γ and the Born charges, with those charges from Berry phases, and with the electronic permittivity in HSE06", "program": "dft", "known_error": "In our tests of r²SCAN on 200 measured infrared and Raman lines of 41 crystals, half of the frequencies were within 1.6% and nine in ten within 7%, soft ones worst, but no intensity was compared with a measurement; none of those tests was on a magnet."}, "notes": ["In our tests HSE06's electronic permittivity was 5% below the measured one in MnO, and 7 to 25% below PBEsol+U's in four oxides.", "By symmetry, the optical modes are 9A + 9E, seen in both Raman and infrared spectra.", "Only a few kinds of bond are examined in naming a mode's motion, so it may also stretch others.", "The lines are at their harmonic, transverse frequencies. Stability away from Γ wasn't calculated. Intensities are areas, averaged over directions and for a mole of the formula as it's written. A relative one has the largest as 100. Brackets give the direction of the field that is absorbed. Only the main shares of the kinetic energy are given.", "r²SCAN can greatly overstate the polar distortion of a salt of Pb or Bi, and the frequencies and the static permittivity may then be well off.", "The values leave out spin–orbit coupling.", "The remaining notes are on the crystal's structure and ground state.", "In our tests on oxides of divalent Mn or Ni, the gap in r²SCAN with a U was mostly too narrow, by up to 1.8 eV.", "r²SCAN+U can choose the wrong magnetic order, or give one to a crystal that really has none."], "structure": {"cell": {"a": 5.318, "c": 14.183}, "sites": [["Bi", "3a", 0, 0, 0], ["Ni", "3a", 0, 0, 0.2054], ["Ni", "3a", 0, 0, 0.7039], ["In", "3a", 0, 0, 0.494], ["O", "9b", 0.0382, 0.3579, 0.2731], ["O", "9b", 0.0477, 0.688, 0.7716]], "relaxed_in": "r²SCAN+U (U = 2.4 eV on Ni)", "starting_structure": "a calculated one from the Alexandria database"}, "values": {"infrared_active_lines": 18, "strongest_line_cm-1": 428, "its_intensity_km_per_mol": 1621, "total_intensity_km_per_mol": 5710, "highest_polar_longitudinal_frequency_cm-1": 617, "lines": [{"frequency_cm-1": 144, "symmetry": "A (∥ c)", "relative_intensity": 0, "raman_active": true, "kinetic_energy": "In 42%, Bi 30%, Ni 25%"}, {"frequency_cm-1": 167, "symmetry": "E (⊥ c)", "relative_intensity": 3, "raman_active": true, "kinetic_energy": "In 48%, Bi 37%"}, {"frequency_cm-1": 182, "symmetry": "A (∥ c)", "relative_intensity": 12, "raman_active": true, "kinetic_energy": "Ni 47%, In 26%, O 15%"}, {"frequency_cm-1": 209, "symmetry": "E (⊥ c)", "relative_intensity": 5, "raman_active": true, "kinetic_energy": "Ni 65%, In 19%"}, {"frequency_cm-1": 251, "symmetry": "E (⊥ c)", "relative_intensity": 0, "raman_active": true, "kinetic_energy": "Ni 79%"}, {"frequency_cm-1": 267, "symmetry": "A (∥ c)", "relative_intensity": 9, "raman_active": true, "kinetic_energy": "Ni 75%"}, {"frequency_cm-1": 290, "symmetry": "E (⊥ c)", "relative_intensity": 5, "raman_active": true, "kinetic_energy": "O 94%"}, {"frequency_cm-1": 299, "symmetry": "A (∥ c)", "relative_intensity": 40, "raman_active": true, "kinetic_energy": "O 71%, Ni 25%"}, {"frequency_cm-1": 332, "symmetry": "E (⊥ c)", "relative_intensity": 42, "raman_active": true, "kinetic_energy": "O 91%", "motion": "stretches Ni–O"}, {"frequency_cm-1": 388, "symmetry": "A (∥ c)", "relative_intensity": 3, "raman_active": true, "kinetic_energy": "O 97%"}, {"frequency_cm-1": 390, "symmetry": "E (⊥ c)", "relative_intensity": 42, "raman_active": true, "kinetic_energy": "O 92%", "motion": "stretches Ni–O"}, {"frequency_cm-1": 428, "symmetry": "E (⊥ c)", "relative_intensity": 100, "raman_active": true, "kinetic_energy": "O 92%", "motion": "stretches Ni–O"}, {"frequency_cm-1": 433, "symmetry": "A (∥ c)", "relative_intensity": 26, "raman_active": true, "kinetic_energy": "O 94%", "motion": "stretches Ni–O"}, {"frequency_cm-1": 498, "symmetry": "A (∥ c)", "relative_intensity": 20, "raman_active": true, "kinetic_energy": "O 98%", "motion": "stretches Ni–O"}, {"frequency_cm-1": 503, "symmetry": "E (⊥ c)", "relative_intensity": 12, "raman_active": true, "kinetic_energy": "O 98%", "motion": "stretches Bi–O"}, {"frequency_cm-1": 536, "symmetry": "A (∥ c)", "relative_intensity": 11, "raman_active": true, "kinetic_energy": "O 98%", "motion": "stretches Ni–O and Bi–O"}, {"frequency_cm-1": 581, "symmetry": "E (⊥ c)", "relative_intensity": 22, "raman_active": true, "kinetic_energy": "O 97%", "motion": "stretches Bi–O"}, {"frequency_cm-1": 607, "symmetry": "A (∥ c)", "relative_intensity": 1, "raman_active": true, "kinetic_energy": "O 100%", "motion": "stretches Bi–O"}]}, "ground_state": {"method": "r²SCAN+U", "program": "dft", "energy_above_hull_meV_per_atom": 0, "magnetic_order": "ferrimagnetic"}, "notes_on_the_results": {"notes": ["The Born charges, as means over directions and each element's atoms, are 4.59 for Bi, 1.93 for Ni, 3.68 for In and −2.02 for O. A line's dipole needn't follow from the mean Born charges, since their principal values run from −2.53 to −1.45 for O.", "The remaining notes are on the crystal's structure and ground state.", "Its opposed Ni moments are equal, as in an antiferromagnet, and it counts as ferrimagnetic only because no symmetry relates their sites."]}, "run_times": {"this_property": ["r²SCAN+U finite-difference Γ-point phonons with their ground state (10 atoms, 6×6×6 k-mesh, spin-polarised): 4.2 min on 16 vCPUs (Intel Xeon).", "r²SCAN+U single point with Berry-phase polarisation (10 atoms, 7×7×7 k-mesh, spin-polarised): 42 s on 4 vCPUs (Intel Xeon).", "r²SCAN+U single point with Berry-phase polarisation, 20 runs (10 atoms, 7×7×7 k-mesh, spin-polarised): 29 to 52 s each on 16 vCPUs (Intel Xeon), summing to 14 min.", "HSE06 single point (10 atoms, 4×4×4 k-mesh, spin-polarised): 39 s on 16 vCPUs (Intel Xeon).", "HSE06 DFPT permittivity and Born charges with their ground state (10 atoms, 4×4×4 k-mesh, further k-points of its own for the field's response, spin-polarised): 26 min on 16 vCPUs (Intel Xeon).", "Together these used 12 vCPU-hours."]}}